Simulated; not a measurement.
{"formula": "Y5AgSe8", "space_group": "F-43m", "property": "phonon spectrum", "method": {"name": "harmonic phonons by finite displacements in r²SCAN+rVV10", "program": "The DFT code for the forces and phonopy 4.13 for the interpolation, with our own scripts for the force constants and sums", "known_error": "In our tests of r²SCAN on insulators without moments, the highest optical frequency at Γ, without any longitudinal shift, was typically 1.3% from the measured one (91 crystals) and the entropy at 298 K 1.2% (62), with nine in ten within about 6 and 4%, but one soft polar mode was 30% too low."}, "notes": ["The force constants are from frozen waves at 3 distinct wavevectors, on a superlattice that is at least 16 Å across.", "The LO–TO splitting is from Born charges and ε∞ found by perturbation theory with r²SCAN.", "The optical frequencies at Γ are without the shift of the longitudinal modes.", "The sums over the modes are given whether or not the crystal survives to each temperature, and leave out anharmonicity and thermal expansion.", "An instability between the calculated wavevectors could be missed, as could a weak one to a uniform strain.", "The Debye temperature is that of a Debye spectrum with the same mean frequency, and can lie far from the usual one, which rests on the sound waves.", "The dispersion's lines are in the reciprocal axes of the conventional cell, and run from Γ up to the wave that doubles the primitive cell. A point with * is interpolated, which is least sure for the lowest branches, and can make a real mode imaginary. At ζ = 0 the longitudinal modes have their shift for that direction.", "The remaining notes are on the crystal's structure and ground state.", "r²SCAN+rVV10 puts Cu's and Ag's filled d levels too high, so such a compound's gap is typically 0.6 to 1.1 eV too narrow, and can close."], "structure": {"cell": {"a": 11.756}, "sites": [["Ag", "4a", 0, 0, 0], ["Y", "4c", 0.25, 0.25, 0.25], ["Y", "16e", 0.6296, 0.6296, 0.6296], ["Se", "16e", 0.3836, 0.3836, 0.3836], ["Se", "16e", 0.8691, 0.8691, 0.8691]], "relaxed_in": "r²SCAN+rVV10", "starting_structure": "a calculated one from the Alexandria database"}, "values": {"has_imaginary_modes": false, "highest_frequency_cm-1": 252, "optical_frequencies_at_gamma_cm-1": [46, 46, 46, 61, 61, 61, 80, 80, 80, 88, 88, 117, 117, 117, 122, 122, 138, 138, 138, 156, 156, 156, 157, 157, 157, 163, 163, 163, 167, 167, 171, 208, 215, 215, 215, 218, 218, 218, 234], "highest_longitudinal_frequency_at_gamma_cm-1": 252, "frequencies_at_zone_boundary_cm-1": {"L": [27, 27, 41, 46, 46, 62, 66, 66, 75, 75, 88, 96, 99, 99, 102, 119, 119, 120, 122, 122, 139, 139, 152, 155, 155, 155, 160, 160, 164, 164, 172, 172, 179, 187, 202, 202, 208, 214, 215, 215, 242, 242], "X": [33, 33, 44, 44, 64, 64, 70, 70, 74, 78, 94, 94, 94, 97, 111, 111, 120, 120, 124, 124, 134, 134, 147, 154, 154, 159, 159, 160, 162, 163, 178, 178, 186, 196, 204, 204, 204, 215, 215, 215, 218, 242]}, "dispersion_cm-1": {"(ζ, 0, 0)": {"ζ = 0": [0, 0, 0, 46, 46, 46, 61, 61, 62, 80, 80, 80, 88, 88, 117, 117, 117, 122, 122, 138, 138, 139, 156, 156, 156, 157, 157, 160, 163, 163, 167, 167, 171, 187, 208, 215, 215, 218, 218, 218, 234, 252], "ζ = 1/2*": [27, 27, 44, 44, 51, 54, 63, 67, 67, 74, 84, 84, 84, 99, 117, 117, 119, 121, 125, 136, 136, 137, 151, 154, 154, 159, 159, 159, 165, 165, 169, 169, 179, 188, 200, 210, 210, 216, 216, 225, 227, 246], "ζ = 1": [33, 33, 44, 44, 64, 64, 70, 70, 74, 78, 94, 94, 94, 97, 111, 111, 120, 120, 124, 124, 134, 134, 147, 154, 154, 159, 159, 160, 162, 163, 178, 178, 186, 196, 204, 204, 204, 215, 215, 215, 218, 242]}, "(ζ, ζ, 0)": {"ζ = 0": [0, 0, 0, 46, 46, 46, 61, 61, 62, 80, 80, 80, 88, 88, 117, 117, 117, 122, 122, 138, 138, 139, 156, 156, 156, 157, 157, 160, 163, 163, 167, 167, 171, 187, 208, 215, 215, 218, 218, 218, 234, 252], "ζ = 1/2*": [26, 39, 43, 48, 49, 60, 66, 68, 71, 75, 80, 89, 96, 101, 114, 118, 120, 121, 122, 127, 132, 139, 148, 154, 156, 157, 161, 164, 164, 165, 170, 172, 183, 186, 202, 202, 208, 214, 215, 223, 232, 243], "ζ = 1": [33, 33, 44, 44, 64, 64, 70, 70, 74, 78, 94, 94, 94, 97, 111, 111, 120, 120, 124, 124, 134, 134, 147, 154, 154, 159, 159, 160, 162, 163, 178, 178, 186, 196, 204, 204, 204, 215, 215, 215, 218, 242]}, "(ζ, ζ, ζ)": {"ζ = 0": [0, 0, 0, 46, 46, 46, 61, 61, 62, 80, 80, 80, 88, 88, 117, 117, 117, 122, 122, 138, 138, 139, 156, 156, 156, 157, 157, 160, 163, 163, 167, 167, 171, 187, 208, 215, 215, 218, 218, 218, 234, 252], "ζ = 1/4*": [18, 18, 44, 47, 47, 50, 64, 64, 66, 75, 75, 84, 95, 95, 118, 118, 119, 122, 122, 130, 139, 139, 154, 155, 155, 156, 160, 160, 165, 165, 167, 167, 176, 188, 202, 210, 210, 216, 216, 225, 232, 249], "ζ = 1/2": [27, 27, 41, 46, 46, 62, 66, 66, 75, 75, 88, 96, 99, 99, 102, 119, 119, 120, 122, 122, 139, 139, 152, 155, 155, 155, 160, 160, 164, 164, 172, 172, 179, 187, 202, 202, 208, 214, 215, 215, 242, 242]}}, "density_of_states": {"bin_width_cm-1": 20, "percent_of_modes": [0, 4, 8, 12, 7, 8, 13, 10, 14, 4, 13, 3, 2]}, "mean_frequency_cm-1": 134, "mean_frequency_by_element_cm-1": {"Ag": 74, "Y": 143, "Se": 136}, "debye_temperature_of_the_mean_frequency_K": 257, "widest_gap_cm-1": 0, "zero_point_energy_meV_per_atom": 24.9, "vibrational_free_energy_meV_per_atom": {"50 K": 24, "100 K": 18, "200 K": -6, "298 K": -42, "600 K": -195, "1000 K": -458}, "vibrational_entropy_J_per_K_mol_atoms": {"50 K": 6.0, "100 K": 15.7, "200 K": 30.2, "298 K": 39.5, "600 K": 56.6, "1000 K": 69.3}, "isochoric_heat_capacity_J_per_K_mol_atoms": {"50 K": 9.8, "100 K": 18.1, "200 K": 22.8, "298 K": 23.9, "600 K": 24.7, "1000 K": 24.9}, "isochoric_specific_heat_at_298_K_J_per_g_K": 0.283, "mean_on_site_force_constant_N_per_m": {"Ag": 42, "Y": 127, "Se": 99}, "rms_displacement_along_one_axis_at_298_K_Å": {"Ag": 0.146, "Y": 0.115, "Se": 0.116}, "rms_displacement_along_one_axis_at_0_K_Å": {"Ag": 0.05, "Y": 0.043, "Se": 0.045}}, "ground_state": {"method": "r²SCAN+rVV10", "program": "dft", "energy_above_hull_meV_per_atom": 64, "magnetic_order": "none"}, "notes_on_the_results": {"notes": ["The zone's boundary is listed only where a wave doubles the cell. The softest mode there has 53% of its kinetic energy on Se, 37% on Y and 10% on Ag, and moves the atoms mostly across the wavevector. Se moves furthest.", "The spectrum has no gap wider than 6 cm⁻¹.", "The remaining notes are on the crystal's structure and ground state.", "Another structure of this formula, one built by analogy in space group I-4, lies 25 meV per atom below the crystal."]}, "run_times": {"this_property": ["r²SCAN+rVV10 single point (14 atoms, 4×4×4 k-mesh): 21 s on 4 vCPUs (AMD EPYC).", "r²SCAN+rVV10 single point, 24 runs: from 14 s (14 atoms, 4×4×4 k-mesh) to 39 s (28 atoms, 32 k-points) on 16 vCPUs (AMD EPYC), summing to 11 min.", "r²SCAN DFPT permittivity and Born charges with their ground state (14 atoms, 4×4×4 k-mesh, further k-points of its own for the field's response): 17 s on 16 vCPUs (AMD EPYC).", "phonopy, phonon spectrum and thermal properties from given force constants (14 atoms): 3 s on 4 vCPUs (AMD EPYC).", "phonopy, phonon density of states from given force constants (14 atoms): 2 s on 4 vCPUs (AMD EPYC).", "phonopy, phonon dispersion from given force constants (14 atoms): 2 s on 4 vCPUs (AMD EPYC).", "Together these used 3.1 vCPU-hours."]}}